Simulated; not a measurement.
{"formula": "Ba2BiAlTe5", "space_group": "Cmc2_1", "property": "band gap", "method": {"name": "HSE06, without phonons or spin–orbit coupling, but for the values that name the coupling", "program": "dft", "known_error": "In our tests on 56 compounds of Tl, Pb or Bi, HSE06 without spin–orbit coupling missed the measured gap by 0.5 eV on average, and was usually too wide."}, "notes": ["HSE06's band edges were sought on its k-mesh, at points where the ground state's bands lie at or near their edges, and where its own levels pointed to a narrower gap. So a place that symmetry doesn't fix is usually taken from those bands, and is only rough.", "The change that spin–orbit coupling makes to the gap is from HSE06 made self-consistent with it.", "In our tests on 16 gaps under 4 eV, HSE06 with the coupling was 0.2 eV narrower than measured on average, and it can be 1 eV narrower in an ionic crystal.", "Coordinates of k are in the reciprocal axes of the conventional cell."], "values": {"band_gap_eV": 1.78, "gap_type": "indirect", "valence_top_at": "near k = (0.2, 1, 0)", "conduction_bottom_at": "Γ", "least_direct_gap_eV": 1.89, "least_direct_gap_at": "Γ", "band_gap_with_spin_orbit_eV": 1.34, "least_direct_gap_with_spin_orbit_eV": 1.42}, "structure": {"cell": {"a": 4.511, "b": 20.167, "c": 14.237}, "sites": [["Ba", "4a", 0, 0.116, 0], ["Ba", "4a", 0, 0.126, 0.3605], ["Bi", "4a", 0, 0.2055, 0.6579], ["Al", "4a", 0, 0.4414, 0.264], ["Te", "4a", 0, 0.0365, 0.6617], ["Te", "4a", 0, 0.2898, 0.0111], ["Te", "4a", 0, 0.3149, 0.3172], ["Te", "4a", 0, 0.3519, 0.679], ["Te", "4a", 0, 0.5042, 0.422]], "relaxed_in": "r²SCAN+rVV10", "starting_structure": "a calculated one from the Alexandria database"}, "ground_state": {"method": "r²SCAN+rVV10", "program": "dft", "energy_above_hull_meV_per_atom": 0, "band_gap_eV": 1.52, "band_gap_with_spin_orbit_eV": 1.09, "magnetic_order": "none"}, "run_times": {"this_property": ["HSE06 single point (18 atoms, 20 k-points): 2.6 min on 32 vCPUs (AMD EPYC).", "HSE06 single point with band energies (18 atoms, 10 k-points, bands at 2 k-points): 2.6 min on 32 vCPUs (AMD EPYC).", "HSE06+SOC single point with band energies (18 atoms, 10 k-points, bands at 2 k-points): 2.1 h on 8 vCPUs (Intel Xeon).", "Together these used 20 vCPU-hours."]}}